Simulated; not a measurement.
{"formula": "Cs3ScNp2Se6", "space_group": "C2/m", "property": "relaxed structure and formation energy", "method": {"name": "r²SCAN+rVV10", "program": "dft", "known_error": "On compounds of Pa to Cm in our tests, with or without rVV10, it missed over 50 measured formation enthalpies by 0.07 to 0.08 eV per atom and 147 volumes by 2.2% on average."}, "notes": ["A learned potential took the relaxation's first steps, and DFT finished it. No distortion of lower symmetry was looked for, except any that an order of spins or orbitals brings, so the crystal may be unstable against one.", "The values with spin–orbit coupling rest on a further run, with no atom moved and the spins started along c. All the others leave it out. With Pa to Cm we haven't tested the coupling's effect on the formation energy against measurement, and it can differ much between functionals and between programs.", "The hull is built from a list of measured and predicted phases of these elements, in the same method. Most of those were relaxed by a learned potential and then loosely by DFT, which in a few left the potential's cell as it was.", "In our tests the cohesive energies of 22 transition metals missed by 0.4 eV per atom on average, and a compound carries its elements' errors in proportion.", "In our tests the cohesive energies of Th to Cm missed by up to 1 eV per atom.", "A label such as Cs1 counts that element's sites, in the structure's order.", "The formation energy is relative to bcc Cs, hcp Sc (ferromagnetic in r²SCAN+rVV10, unlike the real metal; the moments lower that metal by about 40 meV per Sc atom), α-Np and trigonal Se.", "Our list of phases has no other structure of this formula, so none was compared.", "A partly filled 5f shell has several states in r²SCAN, and a calculation can end in one that is up to 0.1 eV per atom above the lowest, with another gap and another ranking of the magnetic orders.", "The moments on neptunium are the spins alone, without the orbital moment, which opposes the spin and is usually as large or larger. The real moments on neptunium, and their order, may be quite different, or they may vanish.", "Neptunium has no stable isotope, so this crystal is radioactive.", "Its two gaps alone don't show whether spin–orbit coupling has inverted the bands.", "With spin–orbit coupling a gap in r²SCAN+rVV10 is usually too narrow, unless the bands are inverted, so it needn't be nearer the real one than the gap without.", "r²SCAN+rVV10 can choose the wrong magnetic order, or give one to a crystal that really has none."], "caution": "Some of these results are doubtful; see the notes after them.", "values": {"formation_energy_eV_per_atom": -1.81, "energy_above_hull_meV_per_atom": 14, "cohesive_energy_eV_per_atom": 4.53, "band_gap_eV": 0.5, "gap_is_direct": false, "least_direct_gap_eV": 0.8, "density_g_per_cm3": 5.98, "volume_Å3_per_atom": 32.22, "magnetic_order": "ferromagnetic", "kind_of_order_is_decided_in_this_method": false, "net_moment_μB_per_formula_unit": 8.0, "formation_energy_with_spin_orbit_eV_per_atom": -1.777, "band_gap_with_spin_orbit_eV": 0.32, "dimensions_of_bonding": 3, "is_polar": false, "nearest_neighbours_Å": {"Sc–Se": 2.77, "Np–Se": 2.94, "Cs–Se": 3.54}, "neighbours": {"Cs1": "6 Se (4 at 3.54 and 2 at 3.66 Å)", "Cs2": "6 Se (2 at 3.54, 2 at 3.55 and 2 at 3.64 Å)", "Sc": "6 Se (4 at 2.77 and 2 at 2.78 Å) [ScSe₆ octahedron]", "Np": "6 Se (2 at 2.94 and 4 at 2.95 Å) [NpSe₆ octahedron, angles 81 to 95°]", "Se1": "1 Sc at 2.78 Å, 2 Np at 2.95 Å and 3 Cs (2 at 3.55 and 1 at 3.66 Å)", "Se2": "1 Sc at 2.77 Å, 2 Np at 2.94 and 2.95 Å and 3 Cs (2 at 3.54 and 1 at 3.64 Å)"}, "lowest_mixture_of_other_formulas": [{"formula": "CsNpSe2", "space_group": "P6_3/mmc", "share_of_atoms": 0.667, "formation_energy_eV_per_atom": -1.803, "structure_is_from": "Alexandria"}, {"formula": "CsScSe2", "space_group": "P6_3/mmc", "share_of_atoms": 0.333, "formation_energy_eV_per_atom": -1.867, "structure_is_from": "Alexandria"}], "energy_above_that_mixture_meV_per_atom": 14}, "structure": {"cell": {"a": 7.343, "b": 12.715, "c": 8.636, "beta": 106.48}, "sites": [["Cs", "2a", 0, 0, 0], ["Cs", "4g", 0, 0.3296, 0], ["Sc", "2d", 0, 0.5, 0.5], ["Np", "4h", 0, 0.1663, 0.5], ["Se", "4i", 0.2471, 0, 0.6866], ["Se", "8j", 0.2191, 0.3424, 0.6846]], "relaxed_in": "r²SCAN+rVV10", "before_relaxation": {"source": "a calculated one from the Alexandria database", "space_group": "C2/m", "cell": {"a": 7.355, "b": 12.738, "c": 8.7, "beta": 106.37}, "sites": [["Cs", "2a", 0, 0, 0], ["Cs", "4g", 0, 0.3317, 0], ["Sc", "2d", 0, 0.5, 0.5], ["Np", "4h", 0, 0.1665, 0.5], ["Se", "4i", 0.2404, 0, 0.6831], ["Se", "8j", 0.2211, 0.3397, 0.6823]]}}, "notes_on_the_results": {"notes": ["Through its 6 Se, Sc shares edges with 6 Np. Through its 6 Se, Np shares edges with 3 Sc and 3 Np. That count leaves out Cs.", "The magnetic order is undecided, since the lowest states are too close to rank with confidence.", "The gap depends on the order: in r²SCAN+rVV10 and on the same k-points, another state, with opposed spins and no net moment, has a gap that is 0.12 eV wider.", "The band gap is indirect, from Γ to the zone-boundary point k = (0, 1, 0). Both edges of the gap belong to the majority spin. The least direct gap within one spin lies at the zone-boundary point k = (0.5, 0.5, −0.5). r²SCAN puts the filled 5f levels of neptunium too high and the empty ones too low, so the real gap may be much wider than r²SCAN's. Here k is in the reciprocal axes of the conventional cell."]}, "run_times": {"relaxation_and_ground_state": ["The learned potential PET-OMat, first guess at the structure, which DFT may not use (12 atoms): 16 s on 4 vCPUs (AMD EPYC).", "r²SCAN+rVV10 single point (12 atoms, 30 k-points, spin-polarised): 2.1 min on 4 vCPUs (Intel Xeon).", "r²SCAN+rVV10 single point, 18 runs (spin-polarised): from 38 s (12 atoms, 48 k-points, light settings) to 9.2 min (24 atoms, 32 k-points, light settings) on 16 vCPUs (Intel Xeon), summing to 46 min.", "r²SCAN+rVV10 relaxation, with its SCF unconverged, 2 runs (spin-polarised): 4.0 min (12 atoms, 48 k-points, 2 steps) and 5.3 min (24 atoms, 32 k-points) on 16 vCPUs (Intel Xeon).", "r²SCAN+rVV10 relaxation, 2 runs (spin-polarised): 4.6 min (24 atoms, 50 k-points, 4 steps) and 12 min (12 atoms, 48 k-points, 5 steps) on 16 vCPUs (Intel Xeon).", "r²SCAN+rVV10 relaxation (24 atoms, 32 k-points, spin-polarised, 4 steps): 18 min on 32 vCPUs (Intel Xeon).", "r²SCAN+rVV10 single point with band energies, 3 runs (12 atoms, spin-polarised): from 46 s (32 k-points, bands at 12 k-points) to 1.9 min (100 k-points, bands at 136 k-points) on 16 vCPUs (Intel Xeon), summing to 4.0 min.", "r²SCAN+rVV10+SOC single point with band energies, 2 runs (12 atoms, 32 k-points): 16 min (bands at 12 k-points) and 43 min (with a search for the band edges over many further k-points) on 16 vCPUs (Intel Xeon).", "Together these used 46 vCPU-hours."]}}